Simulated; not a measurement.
{"formula": "Ca2ZrWO6", "space_group": "P2_1/c", "property": "orbital make-up of the electronic states", "method": {"name": "r²SCAN+U (U = 3 eV on W), with Löwdin's projections of the states", "program": "our DFT code", "known_error": "In our tests on eleven compounds of Cr to Ni, VASP's U, which acts on other orbitals than our DFT code's, gave the d states 1 to 9 points more of the valence edge, in one made the lowest empty state another band's, and moved the d states' centre up by up to 0.4 eV and the anion's p down by up to 0.6 in the five where those were compared, while another choice of orbitals often changes a share by 10 to 60% of itself."}, "notes": ["Our DFT code projects the states on free atoms' orbitals, made orthogonal by Löwdin's method, and our own script averages over energy, so counts and shares are approximate.", "A shell's centre is the mean energy of the middle 80% of its filled states, over all its element's atoms, and its marks are the means around their 10% and 90% points. Its count includes its share of the bonds, so a formally empty shell has one too.", "What a shell has below the lowest energy that is counted, as in the 2s bands of N, O and F, is left out, so its count can be short.", "Energies are from the valence-band top, and states are counted down to −12 eV. A shell may have gaps between its marks, so its centre is a mean and needn't be a level. Weight in a distant band can pull a mark far out, and the centre too.", "The U lowers the filled states of the shell that it acts on and raises the empty ones, so these figures depend on its size.", "The shares of the highest filled and the lowest empty state are means over any states that are degenerate with them. Those within 0.3 eV can differ, since a flatter band nearby can outweigh that state.", "The rest of the states lies in shells that aren't named, such as most elements' outer s, or in no orbital, as between the atoms. Most metals' empty p shells aren't projected on, so their neighbours' counts and shares take in part of that weight.", "The empty d shell of Ca is projected on for the shares, and not for the counts.", "The d shell of Ca is wide enough to take in part of the neighbours' states, so its weight in the filled states can be too high.", "These states are calculated without spin–orbit coupling, which would split W 5d.", "The remaining notes are on the crystal's structure and ground state.", "The gap in r²SCAN+U may be too narrow, but a U on Mo or W can also open a gap in a crystal that is really a metal.", "The magnetic orders were compared without spin–orbit coupling, which is strong on W, and can change which is lowest.", "r²SCAN+U can choose the wrong magnetic order, or give one to a crystal that really has none."], "caution": "The crystal's structure or ground state is in some doubt; see the notes after the results.", "structure": {"cell": {"a": 5.548, "b": 5.719, "c": 9.645, "beta": 125.19}, "sites": [["Ca", "4e", 0.2659, 0.0528, 0.7493], ["Zr", "2a", 0, 0, 0], ["W", "2d", 0.5, 0, 0.5], ["O", "4e", 0.1521, 0.0355, 0.2552], ["O", "4e", 0.2545, 0.7051, 0.0562], ["O", "4e", 0.3591, 0.2092, 0.0541]], "relaxed_in": "r²SCAN+U (U = 3 eV on W)", "starting_structure": "a guess, made by putting other elements into a known structure and scaling its cell"}, "values": {"filled_shells": {"Zr 4d": {"electrons_per_atom": 1.9, "centre_eV": -5.18, "lower_mark_eV": -6.6, "upper_mark_eV": -2.8}, "W 5d": {"electrons_per_atom": 3.6, "centre_eV": -4.17, "lower_mark_eV": -6.6, "upper_mark_eV": -0.2}, "O 2p": {"electrons_per_atom": 5.1, "centre_eV": -4.27, "lower_mark_eV": -6.3, "upper_mark_eV": -2.9}}, "shares_within_0.3_eV_of_the_valence_band_top_percent": {"W 5d": 55, "O 2p": 37, "Zr 4d": 4, "Ca 3d": 2, "the rest": 3}, "shares_within_0.3_eV_of_the_conduction_band_bottom_percent": {"W 5d": 66, "O 2p": 15, "Zr 4d": 13, "Ca 3d": 4, "the rest": 2}, "shares_of_the_highest_filled_state_percent": {"W 5d": 52, "O 2p": 41, "Ca 3d": 2, "Zr 4d": 2, "the rest": 2}, "shares_of_the_lowest_empty_state_percent": {"W 5d": 61, "Zr 4d": 20, "O 2p": 13, "Ca 3d": 5, "the rest": 1}}, "ground_state": {"method": "r²SCAN+U", "program": "our DFT code", "energy_above_hull_meV_per_atom": 57, "magnetic_order": "antiferromagnetic"}, "notes_on_the_results": {"notes": ["The remaining notes are on the crystal's structure and ground state.", "The lowest calculated mixture of competing phases rests on the fitted energy of W, with which that metal's compounds are usually off by 0.1 eV for each of its atoms, and seldom by over 0.3. Alloys and other metal-rich compounds of W are left out in r²SCAN+U, and one of them might lower the mixture.", "The electrons with a U may settle in several states, and this is the lowest that a search found in this cell."]}, "run_times": {"this_property": ["Our DFT code, r²SCAN+U single point with density of states, 2 runs (40 atoms, 60 k-points, 350-point k-mesh for the density of states, spin-polarised): 13 to 14 min each on 16 vCPUs (AMD EPYC).", "Of these, the runs added for the analysis of the shells (methods run: r²SCAN+U) used 3.4 vCPU-hours.", "Of these, the runs added for the analysis of the band edges (methods run: r²SCAN+U) used 3.7 vCPU-hours.", "A calculation may also rest on runs that weren't added for it."]}}